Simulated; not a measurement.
{"formula": "SrTi2Pt2", "space_group": "I4/mmm", "property": "orbital make-up of the electronic states", "method": {"name": "r²SCAN, with Löwdin's projections of the states", "program": "our DFT code", "known_error": "In our tests on 61 crystals, our DFT code and VASP agreed within 0.05 eV on a centre and 1 point on a share nine times in ten, but another choice of orbitals often changes a share by 10 to 60% of itself, and typically moves a centre by 0.1 eV, or by 0.3 for an early metal's d and 0.7 for a metal's p."}, "notes": ["Our DFT code projects the states on free atoms' orbitals, made orthogonal by Löwdin's method, and our own script averages over energy, so counts and shares are approximate.", "A shell's centre is the mean energy of the middle 80% of its filled states, over all its element's atoms, and its marks are the means around their 10% and 90% points. Its count includes its share of the bonds, so a formally empty shell has one too.", "Energies are from the Fermi level, and states are counted down to −12 eV, or −17 for Ti 3d. A shell may have gaps between its marks, so its centre is a mean and needn't be a level. Weight in a distant band can pull a mark far out, and the centre too.", "Densities of states are of both spins, and are converged to about 5%, except beside narrow peaks and in dips. Those at the Fermi level are averaged over about 0.1 eV, so beside a steep edge they take in its tail.", "The rest of the states lies in shells that aren't named, such as most elements' outer s, or in no orbital, as between the atoms. Most metals' empty p shells aren't projected on, so their neighbours' counts and shares take in part of that weight.", "The empty d shell of Sr is projected on for the shares, and not for the counts.", "The d shell of Sr is wide enough to take in part of the neighbours' states, so its weight at the Fermi level can be too high.", "These states are calculated without spin–orbit coupling, which would split Pt 5d."], "values": {"filled_shells": {"Ti 3d": {"electrons_per_atom": 2.9, "centre_eV": -2.17, "lower_mark_eV": -4.7, "upper_mark_eV": -0.3}, "Pt 5d": {"electrons_per_atom": 8.9, "centre_eV": -4.31, "lower_mark_eV": -5.0, "upper_mark_eV": -3.3}}, "states_at_the_fermi_level_per_eV_per_atom": 0.63, "mean_states_per_eV_per_atom_in_ranges_from_the_fermi_level": {"−1.5 to 0 eV": 0.62, "−0.3 to 0 eV": 0.46, "0 to 0.3 eV": 0.83, "0 to 1.5 eV": 1.34}, "shares_at_the_fermi_level_percent": {"Ti 3d": 55, "Sr 4d": 18, "Pt 5d": 7, "the rest": 20}, "states_at_the_fermi_level_per_eV_per_atom_of_its_element": {"Sr 4d": 0.58, "Ti 3d": 0.86, "Pt 5d": 0.1}}, "structure": {"cell": {"a": 4.428, "c": 10.671}, "sites": [["Sr", "2a", 0, 0, 0], ["Ti", "4d", 0, 0.5, 0.25], ["Pt", "4e", 0, 0, 0.3719]], "relaxed_in": "r²SCAN", "starting_structure": "a calculated one from the Alexandria database"}, "ground_state": {"method": "r²SCAN", "program": "our DFT code", "energy_above_hull_meV_per_atom": 25, "magnetic_order": "none"}, "notes_on_the_results": {"notes": ["Within 1.5 eV of the Fermi level the density of states, per eV and atom and averaged over about 0.1 eV, is highest (2.56) at +1.00 eV. It stays above half of that from +0.68 to +1.28 eV. Within 1.5 eV of the Fermi level it is lowest (0.38) at −1.20 eV."]}, "run_times": {"this_property": ["Our DFT code, r²SCAN single point with density of states, 2 runs (5 atoms, 9×9×9 k-mesh, 16×16×16 k-mesh for the density of states): 28 to 33 s each on 4 vCPUs (AMD EPYC).", "Of these, the runs added for the analysis of the shells (methods run: r²SCAN) used 1.9 vCPU-minutes.", "Of these, the runs added for the analysis of the Fermi level (methods run: r²SCAN) used 2.2 vCPU-minutes.", "A calculation may also rest on runs that weren't added for it."]}}